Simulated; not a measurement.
{"formula": "Nb6FeRh", "space_group": "Pm-3", "property": "magnetic ground state among collinear orders", "method": {"name": "r²SCAN", "program": "dft", "known_error": "On metals of V to Ni other than oxides and halides in our tests, it told rightly whether a magnet has a net moment or is an antiferromagnet in 82 of 96, made strong magnets' net moments 14% too large on average, and gave moments to 13 of 22 that have no magnetic order. Its competing phases and elements may have used any of our builds. Put on one zero, their energies agreed within 0.13 meV per atom in nine of ten, but about one magnetic run in fifty ended in another state."}, "notes": ["The moments are spins alone, and a site's is that within a sphere whose radius is about 0.4 of its atom's shortest bond.", "r²SCAN puts the magnetic metals Cr, Fe and Co too low in energy beside many of their compounds, so one that has been made can seem unstable, most of all where that element is among its competing phases.", "Plain r²SCAN's moments in the antiferromagnetic metals that we tested were about right where the measured ones are large, but 1 to 2 μB too high where those are about 2 μB or less. Plain r²SCAN also gives moments, small or large, to many metals that have no magnetic order."], "caution": "Some of these results are doubtful; see the notes after them.", "values": {"magnetic_order": "antiferromagnetic", "kind_of_order_is_decided_in_this_method": true, "net_moment_μB_per_formula_unit": 0.0, "site_moments_μB": {"Fe": [2.65, -2.65]}, "list_of_orders": [{"order": "the ground state's order (spins opposed in all of the Fe–Fe pairs at 5.13 Å)", "energy_meV_per_magnetic_atom": -182}, {"order": "spins opposed in 2/3 of the Fe–Fe pairs at 5.13 Å", "energy_meV_per_magnetic_atom": -128}, {"order": "spins opposed in 1/3 of the Fe–Fe pairs at 5.13 Å", "energy_meV_per_magnetic_atom": -54}, {"order": "parallel spins", "energy_meV_per_magnetic_atom": 0}]}, "structure": {"cell": {"a": 5.129}, "sites": [["Nb", "6f", 0.2487, 0, 0.5], ["Fe", "1a", 0, 0, 0], ["Rh", "1b", 0.5, 0.5, 0.5]], "relaxed_in": "r²SCAN", "starting_structure": "a calculated one, made by putting other elements into a structure from the Materials Project or the Crystallography Open Database and relaxing it with the learned potential PET-OMat"}, "ground_state": {"method": "r²SCAN", "program": "dft", "energy_above_hull_meV_per_atom": 21}, "notes_on_the_results": {"notes": ["By their coarse meshes of k-points, the list's energies can be several meV off.", "Spins are opposed in all of the Fe–Fe pairs at 5.13 Å and in none at 7.25 Å. The spins form alternating (111) layers, 3.0 Å apart.", "This is the lowest state found from five collinear starts. The list's distances and energies, per Fe, are from rougher runs with fewer k-points, on the structure relaxed from parallel spins. With the full k-points, and relaxed only where that promised a gain, this state lies 179 meV per Fe below parallel spins. Relaxing this order promised next to no gain, so its structure is the one to which the parallel start relaxed. The list leaves out the state without moments, which lies at +237."]}}